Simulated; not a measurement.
{"title": "Cl* + H* → HCl(g), with both atoms from the first of two neighbouring top atoms that aren't dimerised (SiH–Cl and GeH–H) on otherwise H-covered Si(001)-2×1", "sort": "recombinative desorption", "process": "epitaxy on Si from the vapour, or its doping, pretreatment or contamination", "equation": "Cl* + H* → HCl(g)", "surface": "H-covered Si(001)-2×1: rows of dimers, of which one in eight is opened into two units like those of the dihydride. Each dangling bond bears H, except at the reacting site. The site is two neighbouring top atoms that aren't dimerised (Si and Ge), of which the first bears Cl and the second H. Each also has an outer H. In this step both atoms leave the first. A later move of H from the second, which would give a monohydride dimer, wasn't sought. In the equation, * marks a group on the surface.", "series": [{"series": "recombinative desorption, as the site changes (reaction: Cl* + H* → HCl(g); crystal: Si; face: (001)-2×1; cover of the other sites: H; site's atoms: Si and Ge)", "what_changes": "the site", "here": "with both atoms from the first of two neighbouring top atoms that aren't dimerised (SiH–Cl and GeH–H)"}, {"series": "recombinative desorption, as the reaction changes (crystal: Si; face: (001)-2×1; cover of the other sites: H; site: two neighbouring top atoms that aren't dimerised, of which only the first reacts; site's atoms: Si and Ge)", "what_changes": "the reaction", "here": "Cl* + H* → HCl(g), with both atoms from the first of two neighbouring top atoms that aren't dimerised (SiH–Cl and GeH–H)"}, {"series": "recombinative desorption, as the site's atoms change (reaction: Cl* + H* → HCl(g); crystal: Si; face: (001)-2×1; cover of the other sites: H; site: two neighbouring top atoms that aren't dimerised, of which only the first reacts)", "what_changes": "the site's atoms", "here": "with both atoms from the first of two neighbouring top atoms that aren't dimerised (SiH–Cl and GeH–H)"}], "method": {"slab": "The slab has 7 atomic layers, and was built at the bulk's r²SCAN+rVV10 lattice constants. Its lowest two layers are held, as is the underside's ending of H. The top's reconstruction and cover were chosen, and weren't tested against others. For this record DFT relaxed all but the 64 held atoms of the slab's 162 (GeSi₁₁₁H₄₉Cl), in a periodic cell of 15.37 by 15.37 Å at 90° (2.36 nm²) that is 25 Å high.", "dft": "Plane-wave PAW DFT in our DFT code, with a cutoff of 510 eV (around which the plane waves fade out), the single k-point (0.25, 0.25), Gaussian smearing of 0.02 eV and a dipole correction. Each gas is one molecule in a box, at the same cutoff. Structures were converged on r²SCAN+rVV10's own forces, to 0.03 eV/Å unless a doubt says otherwise, by our optimiser, in which a learned potential only chooses the next point. Each energy is then a single point with a search for lower electronic states, magnetic ones included. The values in HSE06-D3(BJ), rev-vdW-DF2, RPBE and ωB97M-V are such single points on r²SCAN+rVV10's structures, and not those methods' own minima or saddles. RPBE has no dispersion term, so can put a state that dispersion binds, as it does a large adsorbed molecule, far too high.", "search": "Paths were searched with the potential PET-MAD (PET-MAD-S 1.6, learned from r²SCAN without spin), with D3(BJ) added. From 1 choice of reacting atoms it relaxed 95 poses with the bonds half made, tried to climb from 1 of them to saddles, and drove the bonds from 10 other starts, and found 10 paths, repeats included. One of the lowest paths was then tried in DFT. Each saddle has a negative curvature in DFT, and was followed down on both sides. A lower path, or another reaction altogether, may exist.", "clusters": "A value “on a cluster” is the slab's in ωB97M-V, plus the named method's less ωB97M-V's on H11ClGeSi3, which is cut from each structure around the reacting atoms, with H on its 8 cut bonds. A gas is its own cluster. Those runs are our DFT code's, all-electron and scalar-relativistic, with the functionals in x2c-TZVPPall with added diffuse functions, and with no counterpoise correction. CCSD(T) is on restricted Hartree–Fock orbitals, with a frozen core and frozen natural orbitals, in x2c-TZVPPall, and MP2 adds the step to x2c-QZVPPall with diffuse functions, without extrapolating. Whatever the cluster leaves out, such as most of a molecule's binding by dispersion, stays the hybrid's. As a test of the cut, the change from r²SCAN+rVV10 to ωB97M-V in the barrier differs by 0.10 eV between cluster and slab, or 4% of that value.", "zero_point_terms": "They are harmonic, from the vibrations of 6 atoms at and around the reacting bonds, with all the others held. Each is for r²SCAN+rVV10's own states, and needn't suit a method whose value is between others.", "warnings": "The optimiser's points go through the program's interface for dynamics, which can warn of a trajectory's energy whenever the search jumps to an unrelated structure. A real change of electronic state at a given structure shows against its single point, and is then listed as a doubt."}, "known_errors": ["This sort of step missed our check against measurements. Against 6 measured barriers to the desorption of H₂ from Si, Ge and diamond, and of HCl and HBr from Ge, with zero-point terms added and the lowest of our mechanisms for each, r²SCAN+rVV10 was off by 0.33 eV on average (15% of their mean size), and too high in 4. On the same structures the error was 0.34 eV (15%) in HSE06-D3(BJ), 0.43 eV (19%) in rev-vdW-DF2, 0.49 eV (21%) in RPBE. Of 8 differences over 0.3 eV between those cases, r²SCAN+rVV10 had the right sign in 8, and was off by 0.63 eV (39%) on average. Most of the references rest on desorption peaks with an assumed prefactor, and are uncertain by about 15%. The largest misses, on diamond, are each for one mechanism. ", "In 94 random steps of this kind, a second search with two to four times the tries found a path more than 0.1 eV lower, or one with no barrier, in 6, where barriers averaged 1.0 eV. Six slower ones hadn't ended, and neither search can find a mechanism that wasn't among its routes.", "On our structures, mostly of non-metals, VASP's single points repeated 133 of r²SCAN+rVV10's barriers to 0.008 eV on average (1% of their mean size), and 159 reaction energies to 0.012 eV (1%). A finer k-mesh moved such values by under 0.01 eV on average (under 1%), and by 0.17 eV at most.", "Energies are electronic ones, extrapolated to no smearing, with no zero-point, thermal or entropy terms and no spin–orbit coupling. They hold for this slab and coverage, and the slab's size wasn't varied for this case."], "reacting_bonds": {"site_and_mechanism": "both atoms leave one Si atom", "bonds_to_form": ["H145–Cl162"], "bonds_to_break": ["Si11–H145"], "bonds_free_to_break_or_stay": ["Si11–Cl162"]}, "outcome": "One saddle was found on the path.", "values": [{"quantity": "barrier", "definition": "The energy of the saddle less that of the surface before the step.", "eV": {"r²SCAN+rVV10": 2.68, "CCSD(T) on a cluster": 2.96, "HSE06-D3(BJ)": 2.69, "rev-vdW-DF2": 2.43, "RPBE": 2.32, "ωB97M-V": 2.96}, "agreement": "The slab's 4 methods with dispersion span 0.53 eV, or 20% of r²SCAN+rVV10's value.", "zero_point_term_to_add_eV": {"r²SCAN+rVV10": -0.12}}, {"quantity": "reverse barrier", "definition": "The energy of the saddle less that of the path's end.", "eV": {"r²SCAN+rVV10": 0.6, "CCSD(T) on a cluster": 0.62, "HSE06-D3(BJ)": 0.66, "rev-vdW-DF2": 0.58, "RPBE": 0.73, "ωB97M-V": 0.64}, "agreement": "The slab's 4 methods with dispersion span 0.08 eV, or 13% of r²SCAN+rVV10's value.", "zero_point_term_to_add_eV": {"r²SCAN+rVV10": -0.03}}, {"quantity": "reaction energy", "definition": "The energy of the products apart less that of the surface before the step. It's negative where the step releases energy. The surface after was relaxed from this path's end, and may not be in its lowest form.", "eV": {"r²SCAN+rVV10": 2.35, "CCSD(T) on a cluster": 2.5, "HSE06-D3(BJ)": 2.33, "rev-vdW-DF2": 2.1, "RPBE": 1.7, "ωB97M-V": 2.5}, "agreement": "The slab's 4 methods with dispersion agree on the sign, and span 0.40 eV, or 17% of r²SCAN+rVV10's value. RPBE, without dispersion, has the same sign as r²SCAN+rVV10.", "zero_point_term_to_add_eV": {"r²SCAN+rVV10": -0.12}}, {"quantity": "reaction energy before anything leaves", "definition": "The energy of the path's end less that of the surface before the step.", "eV": {"r²SCAN+rVV10": 2.09, "CCSD(T) on a cluster": 2.34, "HSE06-D3(BJ)": 2.03, "rev-vdW-DF2": 1.85, "RPBE": 1.59, "ωB97M-V": 2.32}, "agreement": "The slab's 4 methods with dispersion agree on the sign, and span 0.47 eV, or 22% of r²SCAN+rVV10's value. RPBE, without dispersion, has the same sign as r²SCAN+rVV10.", "zero_point_term_to_add_eV": {"r²SCAN+rVV10": -0.09}}, {"quantity": "desorption energy of what leaves", "definition": "The energy of the products apart less that of the path's end. It includes the surface's relaxation afterwards, and no barrier to it was searched for.", "eV": {"r²SCAN+rVV10": 0.26, "CCSD(T) on a cluster": 0.16, "HSE06-D3(BJ)": 0.3, "rev-vdW-DF2": 0.25, "RPBE": 0.12, "ωB97M-V": 0.18}, "agreement": "The slab's 4 methods with dispersion agree on the sign, and span 0.12 eV, or 46% of r²SCAN+rVV10's value. RPBE, without dispersion, has the same sign as r²SCAN+rVV10.", "zero_point_term_to_add_eV": {"r²SCAN+rVV10": -0.03}}], "rate_constants": {"about": "log₁₀ of rates in s⁻¹ over one saddle at one site, by harmonic transition-state theory. Each takes its method's energies, and r²SCAN+rVV10's quantum vibrations of the atoms that the zero-point terms cover, with those under 50 cm⁻¹ raised to that. The spread is that of the methods with dispersion. It isn't the whole error, since tunnelling, other paths, anharmonic motion and the other atoms' entropy are left out. None is given where a barrier is too low for the theory, or from a molecule that the method binds by under 3kT. They haven't been checked against measurements, and aren't rates of growth or etching.", "tables": [{"of": "From the surface before the step over the saddle.", "rates": [{"celsius": 400, "log10_per_second": {"r²SCAN+rVV10": -5.7, "CCSD(T) on a cluster": -7.8, "HSE06-D3(BJ)": -5.7, "rev-vdW-DF2": -3.8, "RPBE": -3.0, "ωB97M-V": -7.8}, "spread_in_decades": 4.0}, {"celsius": 600, "log10_per_second": {"r²SCAN+rVV10": -1.2, "CCSD(T) on a cluster": -2.8, "HSE06-D3(BJ)": -1.2, "rev-vdW-DF2": 0.3, "RPBE": 0.9, "ωB97M-V": -2.8}, "spread_in_decades": 3.1}, {"celsius": 800, "log10_per_second": {"r²SCAN+rVV10": 1.7, "CCSD(T) on a cluster": 0.3, "HSE06-D3(BJ)": 1.6, "rev-vdW-DF2": 2.9, "RPBE": 3.4, "ωB97M-V": 0.3}, "spread_in_decades": 2.6}, {"celsius": 1000, "log10_per_second": {"r²SCAN+rVV10": 3.6, "CCSD(T) on a cluster": 2.5, "HSE06-D3(BJ)": 3.6, "rev-vdW-DF2": 4.6, "RPBE": 5.0, "ωB97M-V": 2.5}, "spread_in_decades": 2.1}]}, {"of": "Backwards from the path's end over the saddle. The molecule can desorb instead, so this doesn't rank gases by how readily they react.", "rates": [{"celsius": 400, "log10_per_second": {"r²SCAN+rVV10": 8.3, "CCSD(T) on a cluster": null, "HSE06-D3(BJ)": 7.9, "rev-vdW-DF2": 8.5, "RPBE": null, "ωB97M-V": null}}, {"celsius": 600, "log10_per_second": {"r²SCAN+rVV10": 9.3, "CCSD(T) on a cluster": null, "HSE06-D3(BJ)": 9.0, "rev-vdW-DF2": null, "RPBE": null, "ωB97M-V": null}}]}]}, "states": {"about": "All of these are r²SCAN+rVV10's, unless a key names another method. An atom's number is its place in the cell, and a bonded neighbour is any atom within about 1.3 times the sum of the covalent radii, which at a saddle can be a mere contact. Energies count from the surface before the step, with any arriving gas far away. An imaginary wavenumber is from DFT's curvature along a direction that the optimiser's model gave, so its size is a lower limit. Stiff vibrations are the harmonic ones above 1300 cm⁻¹, of the atoms around the reacting bonds alone. Bader's charges are left out where their basins were doubtful, and on a slab with covalent bonds between like atoms, where their signs can mislead. Löwdin's are on another scale, and are too positive by the electrons that their orbitals miss, as their mean shows. A slab's gap and edges are those of the whole thin slab at its k-points, surface states and underside included, so they aren't the material's own. Those points omit Γ, so they can overstate even the slab's gap, and serve only to compare states. Where a molecule has no bound empty level, its LUMO is a state of its box. The dipole is the whole cell's, and is positive where its positive end is on top.", "in_order": [{"state": "the surface before the step", "is": "a minimum", "energy_eV": 0.0, "lengths_Å": {"H145–Cl162": 2.81, "Si11–H145": 1.49, "Si11–Cl162": 2.07}, "stiff_vibrations_per_cm": [2136, 2164], "bonded_neighbours_Å": {"Si11": "H145 1.49, Cl162 2.07, Si23 2.35, Si27 2.35", "H145": "Si11 1.49", "Cl162": "Si11 2.07"}, "loewdin_charges_e": {"Si11": 0.49, "H145": -0.09, "Cl162": -0.24, "mean of all atoms": 0.04}, "gap_eV": {"r²SCAN+rVV10": 1.98, "HSE06-D3(BJ)": 2.44}, "band_edges_from_the_vacuum_eV": {"r²SCAN+rVV10": {"highest_filled": -5.47, "lowest_empty": -3.49}, "HSE06-D3(BJ)": {"highest_filled": -5.72, "lowest_empty": -3.29}}, "dipole_e_Å": 0.09}, {"state": "the path's start", "is": "a minimum", "energy_eV": 0.0, "lengths_Å": {"H145–Cl162": 2.81, "Si11–H145": 1.49, "Si11–Cl162": 2.07}}, {"state": "the saddle", "is": "a saddle", "energy_eV": 2.68, "lengths_Å": {"H145–Cl162": 1.46, "Si11–H145": 1.77, "Si11–Cl162": 2.89}, "angles_deg": {"Si11–H145–Cl162": 126, "Si11–Cl162–H145": 30}, "imaginary_wavenumber_per_cm": 167, "stiff_vibrations_per_cm": [2107], "bonded_neighbours_Å": {"Si11": "H145 1.77, Si23 2.34, Si27 2.34", "H145": "Cl162 1.46, Si11 1.77", "Cl162": "H145 1.46"}, "loewdin_charges_e": {"Si11": 0.16, "H145": 0.16, "Cl162": -0.26, "mean of all atoms": 0.04}, "gap_eV": {"r²SCAN+rVV10": 1.33, "HSE06-D3(BJ)": 1.79}, "dipole_e_Å": -0.08}, {"state": "the path's end", "is": "a minimum", "energy_eV": 2.09, "lengths_Å": {"H145–Cl162": 1.33, "Si11–H145": 2.26, "Si11–Cl162": 3.57}, "stiff_vibrations_per_cm": [1549, 2226], "bonded_neighbours_Å": {"Si11": "H161 1.68, Si23 2.38, Si27 2.38", "H145": "Cl162 1.33", "Cl162": "H145 1.33"}, "loewdin_charges_e": {"Si11": 0.03, "H145": 0.2, "Cl162": -0.26, "mean of all atoms": 0.04}, "gap_eV": {"r²SCAN+rVV10": 1.65, "HSE06-D3(BJ)": 2.16}, "dipole_e_Å": -0.29, "other_bonds_since_the_reactants": "Si11–H161 formed"}, {"state": "the surface after the step", "is": "a minimum", "stiff_vibrations_per_cm": [1496], "bonded_neighbours_Å": {"Si11": "H161 1.67, Si27 2.39, Si23 2.39"}, "loewdin_charges_e": {"Si11": 0.01, "mean of all atoms": 0.04}, "gap_eV": {"r²SCAN+rVV10": 1.64, "HSE06-D3(BJ)": 2.12}, "band_edges_from_the_vacuum_eV": {"r²SCAN+rVV10": {"highest_filled": -5.2, "lowest_empty": -3.57}, "HSE06-D3(BJ)": {"highest_filled": -5.42, "lowest_empty": -3.29}}, "dipole_e_Å": 0.15, "other_bonds_since_the_reactants": "Si11–H161 formed"}, {"state": "the leaving gas", "is": "a molecule of HCl", "lengths_Å": {"H145–Cl162": 1.28}, "stiff_vibrations_per_cm": [2972], "bonded_neighbours_Å": {"H145": "Cl162 1.28", "Cl162": "H145 1.28"}, "loewdin_charges_e": {"H145": 0.28, "Cl162": -0.19, "mean of all atoms": 0.05}, "homo_lumo_gap_eV": {"r²SCAN+rVV10": 7.77, "HSE06-D3(BJ)": 8.29}}]}, "structures": {"about": "Positions in Å of the reacting groups and the atoms that hold them, with the vacuum along +z. The slab is periodic in its plane, so two bonded atoms may be printed a cell apart. The minima and saddles are r²SCAN+rVV10's.", "the path's start": "Si11 7.37 7.69 15.04; Si23 7.75 5.74 13.78; Si27 7.75 9.63 13.78; H145 5.89 7.69 15.27; H161 10.73 7.69 16.31; Cl162 8.14 7.69 16.97", "the saddle": "Si11 7.08 7.68 14.94; Si23 7.77 5.78 13.77; Si27 7.77 9.59 13.77; H145 6.94 7.68 16.71; H161 10.36 7.69 16.13; Cl162 8.05 7.68 17.66", "the path's end": "Si11 7.89 7.69 15.24; Si23 7.79 5.81 13.79; Si27 7.79 9.57 13.79; H145 8.01 7.73 17.50; H161 9.54 7.69 15.54; Cl162 8.39 7.77 18.77"}, "run_times": ["relaxations with the learned potential PET-MAD and D3(BJ) (162 atoms): 47 s on 8 vCPUs (AMD EPYC).", "search for the step's paths with the learned potential PET-MAD and D3(BJ) (162 atoms): 1,562 s on 16 vCPUs (AMD EPYC).", "r²SCAN+rVV10 relaxation in our DFT code, with the learned potential PET-MAD choosing the steps, 2 runs (160 to 162 atoms): 77 to 87 s each on 16 vCPUs (Intel Xeon).", "r²SCAN+rVV10 single point in our DFT code, with a search for lower electronic states, 6 runs (160 to 162 atoms): 102 to 286 s each on 16 vCPUs (AMD EPYC).", "r²SCAN+rVV10 search for saddles and their ends in our DFT code, with the learned potential PET-MAD choosing the steps (162 atoms): 392 s on 16 vCPUs (AMD EPYC).", "r²SCAN+rVV10 relaxation of a molecule in our DFT code, with the learned potential PET-MAD choosing the steps (2 atoms): 14 s on 8 vCPUs (AMD EPYC).", "r²SCAN+rVV10 single point of a molecule in our DFT code, with a search for lower electronic states (2 atoms): 12 s on 8 vCPUs (AMD EPYC).", "rev-vdW-DF2 single point of a molecule in our DFT code, with a search for lower electronic states (2 atoms): 12 s on 8 vCPUs (AMD EPYC).", "RPBE single point of a molecule in our DFT code, with a search for lower electronic states (2 atoms): 8 s on 8 vCPUs (AMD EPYC).", "HSE06-D3(BJ) single point of a molecule in our DFT code, with a search for lower electronic states (2 atoms): 13 s on 8 vCPUs (AMD EPYC).", "ωB97M-V single point of a molecule in our DFT code, with a search for lower electronic states (2 atoms): 30 s on 8 vCPUs (AMD EPYC).", "rev-vdW-DF2 single point in our DFT code, with a search for lower electronic states (162 atoms): 65 s on 16 vCPUs (AMD EPYC).", "RPBE single point in our DFT code, with a search for lower electronic states (162 atoms): 51 s on 16 vCPUs (AMD EPYC).", "HSE06-D3(BJ) single point in our DFT code, with a search for lower electronic states (162 atoms): 22 s on one H200.", "ωB97M-V single point in our DFT code, with a search for lower electronic states (162 atoms): 68 s on one H200.", "rev-vdW-DF2 single points on 3 structures in our DFT code, with a search for lower electronic states (162 atoms): 165 s on 16 vCPUs (AMD EPYC).", "RPBE single points on 3 structures in our DFT code, with a search for lower electronic states (162 atoms): 172 s on 16 vCPUs (AMD EPYC).", "HSE06-D3(BJ) single points on 3 structures in our DFT code, with a search for lower electronic states (162 atoms): 66 s on one H200.", "ωB97M-V single points on 3 structures in our DFT code, with a search for lower electronic states (162 atoms): 210 s on one H200.", "r²SCAN+rVV10 force constants by finite differences in our DFT code, 4 runs (160 to 162 atoms): 639 to 1,305 s each on 16 vCPUs (Intel Xeon).", "r²SCAN+rVV10 force constants by finite differences in our DFT code (2 atoms): 35 s on 8 vCPUs (Intel Xeon).", "single points of a molecule or a capped cluster in HSE06-D3(BJ), ωB97M-V, r²SCAN+rVV10, in a triple-zeta basis, in our DFT code, 5 runs (2 to 16 atoms): 4 to 16 s each on 8 vCPUs (Intel Xeon).", "CCSD(T) of a molecule or a capped cluster in a triple-zeta basis, with MP2 in a quadruple-zeta one, in our DFT code, 3 runs (16 atoms): 33 to 44 s each on 16 vCPUs (AMD EPYC).", "CCSD(T) of a molecule or a capped cluster in a triple-zeta basis, with MP2 in a quadruple-zeta one, in our DFT code, 2 runs (2 to 14 atoms): 5 to 58 s each on 8 vCPUs (Intel Xeon)."]}